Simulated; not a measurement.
{"formula": "Ba2BiSb2", "space_group": "Immm", "property": "Raman spectrum", "method": {"name": "harmonic modes at Γ, from force constants by displacements in r²SCAN+rVV10", "program": "The DFT code, with our own scripts for the modes and their symmetries", "known_error": "In our tests on 8 metals, half of 23 measured Raman lines were met within 2.1%, but three were 13 to 15% off."}, "notes": ["Only a few kinds of bond are examined in naming a mode's motion, so it may also stretch others.", "The lines' areas aren't calculated.", "The k-points can move a metal's low modes far: in our tests a denser mesh raised one by half in one metal, and made a large imaginary one real in another.", "Wavevectors q are in the reciprocal axes of the conventional cell.", "The vibrations are calculated without spin–orbit coupling, which can shift them with such heavy atoms."], "caution": "Some of these results are doubtful; see the notes after them.", "structure": {"cell": {"a": 4.771, "b": 7.622, "c": 10.057}, "sites": [["Ba", "4i", 0, 0, 0.2796], ["Bi", "2b", 0, 0.5, 0.5], ["Sb", "4g", 0, 0.2982, 0]], "relaxed_in": "r²SCAN+rVV10", "starting_structure": "a measured one from the Crystallography Open Database"}, "values": {"lines_allowed_by_symmetry": 6, "strongest_line_cm-1": null, "strongest_line_percent_of_area": null, "strongest_line_efficiency_1e-9_per_cm_per_sr": null, "total_efficiency_1e-9_per_cm_per_sr": null, "lines": [{"frequency_cm-1": 51, "symmetry": "B3g", "kinetic_energy_and_motion": "Ba 54%, Sb 46%"}, {"frequency_cm-1": 78, "symmetry": "B2g", "kinetic_energy_and_motion": "Ba 100%"}, {"frequency_cm-1": 79, "symmetry": "Ag", "kinetic_energy_and_motion": "Ba 72%, Sb 28%"}, {"frequency_cm-1": 80, "symmetry": "B1g", "kinetic_energy_and_motion": "Sb 100%; turns Sb₂ groups"}, {"frequency_cm-1": 106, "symmetry": "B3g", "kinetic_energy_and_motion": "Sb 54%, Ba 46%"}, {"frequency_cm-1": 129, "symmetry": "Ag", "kinetic_energy_and_motion": "Sb 72%, Ba 28%; stretches Sb–Sb"}], "optical_modes_by_where_symmetry_allows_them": {"Raman": "2Ag + B1g + B2g + 2B3g", "infrared": "2B1u + 2B2u + 2B3u"}}, "ground_state": {"method": "r²SCAN+rVV10", "program": "dft", "energy_above_hull_meV_per_atom": 0, "magnetic_order": "none"}, "notes_on_the_results": {"notes": ["In r²SCAN+rVV10 the crystal has no gap, so any laser would be in resonance.", "Its harmonic spectrum, by frozen waves, has a mode of 28i cm⁻¹ at q = (1/4, 1/4, 0), so the crystal may distort at 0 K, and all of this is for the undistorted structure."]}, "run_times": {"this_property": ["r²SCAN+rVV10 finite-difference Γ-point phonons with their ground state (5 atoms, 540 k-points): 2.8 min on 16 vCPUs (AMD EPYC)."]}}